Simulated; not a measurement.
{"formula": "Cs2FeTiS4", "space_group": "Fddd", "property": "Bader charges", "method": {"name": "r²SCAN+rVV10, with Bader's analysis of the density", "program": "our DFT code", "known_error": "In our tests on over 100 crystals, our DFT code's and VASP's mean charges of an element differed by 0.01 e in the median, and by about 0.3 e at most, in perchlorates, where our DFT code's match a calculation with all the electrons."}, "notes": ["A Bader charge is not an oxidation state: in a salt it's usually smaller, and in an alloy it also counts how the atoms share the space.", "Our own script averages the atoms' charges, and gives any maximum of the density on a bond between two like atoms of a non-metal or metalloid to those atoms.", "The remaining notes are on the crystal's structure and ground state.", "r²SCAN's large moments can open a gap in a chalcogenide or pnictide of Fe, Co or Ni that is really a metal, as FeSe is, though a real gap may also be over twice as wide.", "r²SCAN+rVV10 can choose the wrong magnetic order, or give one to a crystal that really has none.", "r²SCAN puts the magnetic metals Cr, Fe and Co too low in energy beside many of their compounds, so this crystal's energy above the hull may be too high."], "structure": {"origin_choice": 2, "cell": {"a": 5.586, "b": 14.033, "c": 24.469}, "sites": [["Cs", "16g", 0.125, 0.125, 0.3005], ["Fe", "8a", 0.125, 0.125, 0.125], ["Ti", "8b", 0.125, 0.125, 0.625], ["S", "32h", 0.1226, 0.2815, 0.8239]], "relaxed_in": "r²SCAN+rVV10", "starting_structure": "a guess, made by putting other elements into another crystal's structure, and relaxing or resizing it with learned potentials"}, "values": {"mean_charges_e": {"Cs": 0.83, "Fe": 0.99, "Ti": 1.74, "S": -1.1}, "mean_basin_volumes_Å3": {"Cs": 38.4, "Fe": 12.6, "Ti": 10.1, "S": 35.0}}, "ground_state": {"method": "r²SCAN+rVV10", "program": "our DFT code", "energy_above_hull_meV_per_atom": 2, "magnetic_order": "antiferromagnetic"}, "run_times": {"this_property": ["Our DFT code, r²SCAN+rVV10 single point with Bader charges (16 atoms, 80 k-points, spin-polarised): 51 s on 16 vCPUs (AMD EPYC)."]}}